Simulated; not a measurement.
{"fragment": "CH3OH", "formula": "CH4O", "covered_by": "Me-amd*, 5 in the cell, or 3.1 a nm²", "abbreviations": {"Me-amd": "N,N'-dimethylacetamidinate, C4H9N2"}, "face": "Ru(0001)", "about": "Part of a network of reactions for the thermal atomic layer deposition of Ru on itself. The slab was cut from the crystal at rev-vdW-DF2's lattice (a = 2.711, c = 4.276 Å), and is 6.4 Å thick, with its lowest 50% of atoms held. In rev-vdW-DF2's tests of this slab with Cl, CO and an adatom, a finer k-mesh than the energies' moved an energy of adsorption by up to 0.01 eV (0.5%), a wider cell (where the site was the same) by 0.01 eV (0.6%), and more held layers by 0.07 eV (3.3%), where the percentages are of those energies' mean size.", "method": "Plane-wave PAW DFT in our DFT code. rev-vdW-DF2 made the structures and vibrations, from starts that learned potentials proposed, and r²SCAN+rVV10, optB88-vdW and RPBE are single points on those structures. optB88-vdW is close kin to rev-vdW-DF2, so their agreement shows little. RPBE has no dispersion, so it binds large fragments too weakly, to the slab and to each other. A star marks what is adsorbed. Energies are electronic, with no zero-point energy unless they say so. PET-MAD ran with D3 dispersion. The slab is Ru100, with its lowest 50 atoms held, in a cell of 1.59 nm² by 25 Å, with a dipole correction. Its k-mesh is 2×2 shifted for structures and 3×3 shifted for energies, which are extrapolated from a Gaussian smearing of 0.2 eV. Each energy had a search for lower electronic states. rev-vdW-DF2's also tested for a magnet, and the other methods have spin only where it found one. In a bond or a structure the slab's atoms are marked (s) and the layer's (l), and z is from the slab's highest atom under the layer alone. Atoms count as bonded within 1.22 times the sum of their covalent radii plus 0.1 Å, and hollows of different stacking aren't told apart. Wavenumbers are with the slab held still, so by the reduced mass the stretch of a bond to one of its atoms is too low, by up to about half where that atom is much the lighter. The layer is held still too, so the stretch of a heavy atom's bond to one of its light atoms can be several times too low. The layer's copies are spectators, and whatever the equation names is added to them. Every structure has that same count, which stay whole on the slab but are arranged anew, and its energy is taken against the layer alone, as its own search arranged it, which needn't be the lowest way. What is added can squeeze the spectators into the rest of a small cell, which can cost more than on a wide face at this coverage. Only a metal atom that is added, bare or in a complex, may bond to spectators, and not if one of its ligands is their like. Any other bond to one counts as another species, and so as another step. Whether such a layer would form, or last at a process's temperature, isn't tested here.", "the_layer_alone_in_rev-vdW-DF2": {"copies_by_their_bonds": {"N to 1 Ru (×2)": 3, "N to 1 Ru; N to 2 Ru": 2}}, "known_errors": ["Against 9 binding energies of H, O and small molecules on Ru, Rh and Ir, derived from measurements, the mean absolute error was 0.33 eV (29% of the mean size) in rev-vdW-DF2, 0.49 (43%) in r²SCAN+rVV10, 0.33 (29%) in optB88-vdW and 0.29 (25%) in RPBE. In rev-vdW-DF2, all of them were too strong. RPBE's error is mostly that of NH₃ and two alkanes, which it binds too weakly or not at all. In rev-vdW-DF2, 7 differences between them of over 0.2 eV (0.61 on average) were 25% off, and 100% had the right sign. So rev-vdW-DF2 missed our pass mark (0.2 eV and 25%, with differences under 50% off and 85% right in sign). Trends between faces are barely tested. No measured case had a halogen, a precursor or a large ligand, or was on Mo or a compound.", "That check is of clean faces. Among spectators only two values were checked, water's binding among O on Ru and CO's barrier to burning among O on Rh (with 0.44 of a layer, against the measured 0.5), and the mean absolute error was 0.18 eV (20% of the mean size) in rev-vdW-DF2, 0.33 (37%) in r²SCAN+rVV10, 0.18 (21%) in optB88-vdW and 0.27 (30%) in RPBE. These are too few for a pass.", "A lower arrangement may exist. A fragment that is no step's reactant has seldom had such a start.", "Of 161 random states and tops on covered faces, a search twice as long from another seed found one lower by over 0.1 eV for 29 (18%), by 1.12 eV at most, and only a higher one for 25. It found one for 1 of the 2 that had none.", "In 14 random cases with no spin in the narrower cells, VASP's r²SCAN+rVV10 gave the saddles' heights over their two ends within 0.008 eV of this program's on average (1.0% of their mean size), and 0.04 eV at worst."], "search": "The learned potential PET-MAD relaxed 73 starts, and then 32 changes to the lowest. Another learned potential relaxed the lowest again. DFT relaxed 4 of the proposed structures.", "reaction": "CH3OH(g) → CH3OH*", "its_energy_eV": {"covered": {"rev-vdW-DF2": -0.29, "r²SCAN+rVV10": -0.35, "optB88-vdW": -0.38, "signs": "differ, but only by RPBE's"}, "clean": {"rev-vdW-DF2": -0.76, "r²SCAN+rVV10": -0.92, "optB88-vdW": -0.78, "RPBE": -0.12}}, "rise_from_the_clean_face_eV": {"rev-vdW-DF2": 0.47, "r²SCAN+rVV10": 0.57, "optB88-vdW": 0.41, "signs": "agree"}, "in_rev-vdW-DF2": {"bonded": "it lies clear of the slab", "bonded_on_the_clean_face": "O to 1 Ru", "bonds_to_the_slab_Å": "none, and the nearest contact is 4.20 Å", "own_bonds_Å": {"C1–H2": 1.1, "C1–H3": 1.1, "C1–H4": 1.1, "C1–O5": 1.43, "O5–H6": 0.97}, "bader_charge_e": -0.02, "bader_charges_e": {"C1": 0.49, "H2": -0.01, "H3": 0.01, "H4": 0.01, "O5": -1.06, "H6": 0.53}, "work_function_eV": {"the_layer_alone": 2.63, "with_it": 2.85}, "wavenumbers_cm-1": "48 58 74 86 108 160 339 1003 1052 1136 1337 1426 1440 1457 2896 2947 3013 3666", "to_the_nearest_spectators_Å": ["H6–H(l) 2.16", "H4–H(l) 2.40", "O5–H(l) 2.70"], "structure_Å": "C1 0.00 0.00 5.10; H2 -1.03 -0.25 5.42; H3 0.68 -0.77 5.48; H4 0.04 -0.01 4.00; O5 0.44 1.24 5.65; H6 -0.15 1.94 5.31; H(l) -0.16 2.73 3.30; H(l) 2.15 -0.90 3.27; H(l) 1.78 1.85 3.39"}, "notes": ["Some of the clean face's values are from a cell of another width.", "CH3OH* is bound differently on the clean face (O to 1 Ru), so the two faces' values are of unlike states."], "run_times": ["a search for a fragment's layers with the learned potential PET-MAD (220 atoms): 5,787 s on 16 vCPUs (AMD EPYC).", "anneals by molecular dynamics, and relaxations with a learned potential, and not DFT (175 atoms): 136 s on one shared H100.", "relaxations with a learned potential, and not DFT, 2 runs (175 to 181 atoms): 2 to 3 s each on one shared H100.", "rev-vdW-DF2 relaxation of a slab in our DFT code, 8 runs (175 to 181 atoms): 212 to 600 s each on 16 vCPUs (AMD EPYC).", "rev-vdW-DF2 single point on a slab in our DFT code, with a search for lower electronic states, 3 runs (175 to 181 atoms): 58 to 988 s each on 16 vCPUs (AMD EPYC).", "a search for a fragment's poses with the learned potential PET-MAD (106 atoms): 218 s on 16 vCPUs (AMD EPYC).", "a search for a fragment's poses among spectators with the learned potential PET-MAD (181 atoms): 1,064 s on 16 vCPUs (AMD EPYC).", "r²SCAN+rVV10 single point on a slab in our DFT code, with a search for lower electronic states, 2 runs (175 to 181 atoms): 311 to 436 s each on 16 vCPUs (AMD EPYC).", "optB88-vdW single point on a slab in our DFT code, with a search for lower electronic states, 2 runs (175 to 181 atoms): 117 to 157 s each on 16 vCPUs (AMD EPYC).", "RPBE single point on a slab in our DFT code, with a search for lower electronic states, 2 runs (175 to 181 atoms): 86 to 170 s each on 16 vCPUs (AMD EPYC, Intel Xeon).", "rev-vdW-DF2 force constants of an adsorbate by finite differences in our DFT code (181 atoms): 4,657 s on 16 vCPUs (Intel Xeon)."]}